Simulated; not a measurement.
{"formula": "Bi5O7Br", "space_group": "Cmce", "property": "spin–orbit splittings at the band edges", "method": {"name": "r²SCAN with spin–orbit coupling", "program": "dft", "known_error": "In our tests on 11 semiconductors with no atom heavier than tellurium, r²SCAN's split-off energies were typically 5% under the measured ones (in Carrier and Wei, arXiv:cond-mat/0403409), while its gaps are usually too narrow, and its spin splittings have had only one test against measurement (Sakano et al., arXiv:1205.3005)."}, "notes": ["The bands, and so the gap, were made self-consistent with spin–orbit coupling, with no atom moved.", "The crystal has an inversion, which with time reversal keeps every level twofold, so no band's spins are split.", "Coordinates of k are in the reciprocal axes of the conventional cell.", "The remaining notes are on the crystal's structure and ground state.", "Without spin–orbit coupling, a wide gap in r²SCAN+rVV10 of an oxide of Bi is typically within about 10% of the measured edge of absorption.", "With spin–orbit coupling a gap in r²SCAN+rVV10 is usually too narrow, so it needn't be nearer the real one than the gap without."], "caution": "The crystal's structure or ground state is in some doubt; see the notes after the results.", "structure": {"cell": {"a": 16.069, "b": 5.283, "c": 22.917}, "sites": [["Bi", "8f", 0, 0.2145, 0.199], ["Bi", "16g", 0.1678, 0.228, 0.5599], ["Bi", "16g", 0.1747, 0.1997, 0.3108], ["O", "8e", 0.25, 0.4887, 0.25], ["O", "16g", 0.0811, 0.0253, 0.7461], ["O", "16g", 0.1851, 0.2106, 0.6508], ["O", "16g", 0.2061, 0.1556, 0.4479], ["Br", "8f", 0, 0.1854, 0.4025]], "relaxed_in": "r²SCAN+rVV10", "starting_structure": "a measured one from the Crystallography Open Database"}, "values": {"r²SCAN_gap_without_the_coupling_eV": 3.35, "r²SCAN_gap_with_the_coupling_eV": 2.98, "valence_top_at": "near k = (0.98, 0.4, 0)", "conduction_bottom_at": "Γ", "valence_spin_splitting_meV": 0, "valence_spin_splitting_coefficient_α_eV_Å": 0, "conduction_spin_splitting_meV": 0, "conduction_spin_splitting_coefficient_α_eV_Å": 0}, "ground_state": {"method": "r²SCAN+rVV10", "program": "dft", "energy_above_hull_meV_per_atom": 1, "magnetic_order": "none"}, "notes_on_the_results": {"notes": ["Without the coupling, neither edge is a threefold level that lies clear of the other bands, so no split-off energy is given.", "The remaining notes are on the crystal's structure and ground state.", "Learned potentials relaxed some other structures of this formula and put them higher, and DFT didn't calculate them, so one may still be lower.", "The ground state's band edges weren't searched for again with spin–orbit coupling, so its gap with that may be too wide."]}, "run_times": {"this_property": ["r²SCAN single point (52 atoms, 12 k-points): 22 s on 4 vCPUs (AMD EPYC).", "r²SCAN single point (52 atoms, 48 k-points): 30 s on 16 vCPUs (AMD EPYC).", "r²SCAN single point with band energies, 3 runs (52 atoms, 12 k-points): from 33 s (bands at 37 k-points) to 42 s (bands at 38 k-points) on 16 vCPUs, summing to 1.9 min.", "r²SCAN+SOC single point with band energies (52 atoms, 12 k-points, with a search for the band edges over many further k-points): 80 s on 16 vCPUs (Intel Xeon).", "Together these used 62 vCPU-minutes."]}}